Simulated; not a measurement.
{"material": "amorphous Ge₃₆As₂₁Te₂₇S₁₆", "family": "selector and phase-change alloys", "design": {"base": "Ge", "second": "Te", "second_percent": 27, "third": "S", "third_percent": 16, "fourth": "As", "fourth_percent": 21}, "nominal_atomic_percent": {"As": 21.0, "Ge": 36.0, "S": 16.0, "Te": 27.0}, "method": "One cell of this glass, which learned potentials quenched from the melt and DFT then relaxed. One cell's values scatter about the glass's. The melts were cooled under a load, which was chosen to bring six trial glasses near their measured densities. So fast a quench leaves more disorder than a real glass has, and the composition may really crystallise or unmix. VASP then calculated the cells in r²SCAN+rVV10 at one k-point, without spin. A cell counts as relaxed if no force is over 0.15 eV/Å. A learned potential proposes how the ions follow a strain or a field, and directions in which it slides are pinned. That can leave one cell's modulus a fifth too high. The moduli are Voigt's averages, an upper bound. Neighbours are counted within 0.4 Å of the sum of their covalent radii but not across four-membered rings, and their means are over the atoms. The mean bond length averages each kind of bond's median. The formation energy is from the elements' crystals and molecules, whose runs had their own cutoff and k-meshes, with no correction. The electrons' responses are plain r²SCAN's. The spectrum is of independent electrons on a finer mesh, with the empty bands raised by HSE06's shift. Tauc's line is fitted where α is 100,000 to 400,000 per cm. The index is at 1550 nm, from that spectrum alone. The index leaves out the defects' absorption, below the Tauc gap or under 0.25 eV in r²SCAN. A nearly gapless cell's index can be a fifth from the others'.", "check_against_measurements": {"summary": "Against measurements on chalcogenide films and glasses, this method's mean error, and its root-mean-square error in a change, were: density 3% low and 4% (32 cases, and 1 with no value); Young's modulus 14% low and 20% (32 cases); index 7% high and 11% (18 cases); dielectric constant κ 4% high and 24% (8 cases, and 2 with no value); Tauc gap 22% low and 29% (27 cases). Over amorphous materials of all sorts, they were 1% high and 2% for 50 bond lengths, and 1% high and 13% for 53 coordination numbers. Between like materials the Tauc gap did no better than predicting no change. There were too few cases to judge dielectric constant κ. No formation energy or thermal conductivity was compared.", "properties": {"density": {"bar": "met", "least_change_taken_as_resolved": "10%"}, "Young's modulus": {"bar": "missed, with an error in a change of 20%, against a bar of 13% and 44% for predicting no change", "least_change_taken_as_resolved": "22%"}, "refractive index": {"bar": "missed, with an error in a change of 11%, against a bar of 3.5% and 22% for predicting no change", "least_change_taken_as_resolved": "13%"}, "mean bond length": {"bar": "missed, with an error in a change of 2.7% among films, against a bar of 2% and 22% for predicting no change", "least_change_taken_as_resolved": "4%"}, "mean coordination number": {"bar": "missed, with an error in a change of 13% (15% among films), against a bar of 10% and 69% for predicting no change", "least_change_taken_as_resolved": "17%"}}, "failed": {"Tauc gap, between like materials": "an error in a change of 29%, against a bar of 9% and 24% for predicting no change"}}, "atoms_in_the_cell": {"As": 22, "Ge": 37, "S": 16, "Te": 28}, "density_g_per_cm3": 4.978, "youngs_modulus_gpa": 30.876, "mean_coordination": 2.971, "mean_bond_length_angstrom": 2.533, "formation_energy_ev_per_atom": -0.003, "bulk_modulus_gpa": 24.319, "shear_modulus_gpa": 11.982, "failures": [], "structure_from_the_learned_potential": {"cubic_cell_side_angstrom": 14.16, "positions_angstrom": {"As": [[3.024, 3.109, 3.274], [10.247, 10.914, 2.97], [6.672, 13.335, 9.574], [1.515, 11.374, 7.698], [8.925, 7.549, 7.986], [10.288, 6.212, 9.537], [5.577, 6.271, 3.685], [5.554, 3.857, 1.079], [0.214, 12.345, 3.761], [3.558, 12.535, 1.5], [2.461, 6.053, 10.523], [3.206, 4.798, 1.478], [12.464, 10.335, 1.964], [13.197, 0.554, 6.791], [3.816, 10.186, 4.857], [1.565, 3.02, 13.429], [8.915, 10.2, 1.016], [4.543, 2.604, 10.98], [4.562, 1.771, 1.879], [3.78, 0.78, 12.436], [7.752, 5.94, 6.55], [6.728, 9.709, 2.055]], "Ge": [[8.388, 4.914, 3.508], [0.954, 0.384, 2.66], [10.043, 7.539, 11.679], [2.351, 11.208, 3.185], [4.712, 12.196, 6.1], [6.284, 4.795, 8.203], [6.445, 1.493, 3.447], [1.838, 9.497, 6.217], [8.561, 0.875, 10.649], [12.142, 3.921, 2.277], [1.686, 6.187, 6.174], [12.239, 12.111, 0.193], [9.001, 4.307, 10.384], [3.512, 10.506, 0.083], [9.049, 0.572, 6.369], [9.665, 11.583, 8.528], [0.789, 13.063, 6.05], [12.982, 1.689, 3.305], [0.052, 6.44, 10.218], [0.502, 5.229, 13.602], [9.587, 2.721, 13.698], [6.119, 3.247, 12.835], [7.642, 2.779, 8.941], [10.39, 7.124, 2.419], [3.796, 1.34, 8.368], [4.67, 4.203, 4.751], [5.849, 12.005, 2.158], [13.465, 8.862, 10.229], [3.115, 6.674, 3.279], [11.792, 11.167, 12.02], [2.302, 3.629, 11.114], [6.249, 11.398, 8.049], [4.602, 13.033, 11.09], [8.694, 12.5, 0.142], [1.598, 0.043, 11.027], [13.534, 10.883, 8.745], [7.104, 8.059, 9.53]], "S": [[8.066, 8.783, 11.371], [10.961, 5.281, 3.77], [6.154, 0.566, 7.9], [2.45, 7.854, 7.574], [13.071, 5.589, 11.983], [8.493, 6.308, 1.625], [8.069, 11.04, 6.843], [9.986, 13.89, 8.272], [11.231, 9.191, 10.367], [7.304, 1.33, 12.696], [3.186, 13.383, 9.307], [5.924, 6.165, 9.964], [6.698, 13.382, 0.623], [5.427, 9.505, 8.935], [11.404, 4.205, 0.244], [6.206, 2.67, 5.329]], "Te": [[0.102, 5.477, 2.055], [10.776, 2.46, 11.085], [2.012, 8.935, 1.736], [3.8, 4.434, 7.213], [3.127, 0.198, 5.794], [12.459, 7.796, 7.125], [0.456, 13.375, 0.24], [11.455, 0.072, 4.832], [13.691, 5.258, 7.901], [13.64, 1.484, 13.012], [14.043, 8.252, 4.874], [0.002, 9.662, 12.607], [5.969, 7.716, 5.782], [9.859, 8.774, 4.359], [9.127, 12.386, 11.753], [10.63, 14.003, 1.093], [2.576, 6.769, 13.011], [8.715, 2.343, 2.513], [2.821, 11.05, 11.77], [6.729, 13.097, 4.406], [9.555, 3.089, 7.151], [0.986, 2.22, 9.374], [12.956, 12.872, 10.315], [11.91, 8.172, 0.524], [11.753, 10.841, 6.84], [0.133, 2.557, 5.449], [8.09, 5.019, 12.78], [5.78, 9.373, 13.801]]}}, "structure_relaxed_by_dft": {"cubic_cell_side_angstrom": 14.11, "positions_angstrom": {"As": [[2.932, 3.031, 3.309], [10.143, 10.85, 2.91], [6.623, 13.263, 9.555], [1.586, 11.35, 7.66], [8.899, 7.597, 7.929], [10.273, 6.223, 9.421], [5.56, 6.229, 3.686], [5.509, 3.9, 1.09], [0.205, 12.244, 3.744], [3.559, 12.469, 1.46], [2.545, 6.078, 10.495], [3.112, 4.785, 1.569], [12.4, 10.261, 2.01], [13.133, 0.487, 6.799], [3.83, 10.182, 4.817], [1.632, 3.054, 13.425], [8.903, 10.128, 0.891], [4.535, 2.54, 10.89], [4.526, 1.796, 1.871], [3.8, 0.753, 12.377], [7.749, 5.932, 6.555], [6.72, 9.581, 1.909]], "Ge": [[8.493, 4.753, 3.669], [0.909, 0.309, 2.576], [10.048, 7.459, 11.642], [2.364, 11.152, 3.147], [4.655, 12.209, 6.067], [6.227, 4.815, 8.209], [6.39, 1.424, 3.463], [1.848, 9.478, 6.166], [8.442, 0.988, 10.763], [12.145, 3.839, 2.25], [1.738, 6.211, 5.869], [12.21, 12.003, 0.174], [8.918, 4.357, 10.309], [3.444, 10.458, 0.003], [8.972, 0.501, 6.337], [9.689, 11.533, 8.504], [0.815, 13.02, 5.995], [12.873, 1.559, 3.225], [0.133, 6.411, 10.163], [0.52, 5.243, 13.557], [9.567, 2.873, 13.699], [6.032, 3.382, 12.763], [7.544, 2.723, 8.909], [10.37, 7.014, 2.447], [3.741, 1.456, 8.362], [4.614, 4.155, 4.763], [5.849, 11.886, 2.109], [13.47, 8.812, 10.05], [3.115, 6.693, 3.359], [11.652, 10.996, 11.987], [2.334, 3.646, 11.086], [6.204, 11.356, 8.002], [4.527, 12.953, 10.973], [8.699, 12.486, 0.132], [1.554, 0.106, 11.051], [13.53, 10.931, 8.708], [7.103, 8.059, 9.521]], "S": [[8.129, 8.783, 11.358], [11.011, 5.185, 3.815], [6.091, 0.6, 7.916], [2.55, 7.753, 7.368], [13.063, 5.608, 11.93], [8.463, 6.153, 1.738], [8.059, 10.972, 6.835], [9.867, 13.835, 8.28], [11.227, 9.093, 10.298], [7.252, 1.465, 12.751], [3.053, 13.454, 9.252], [5.959, 6.144, 10.023], [6.685, 13.333, 0.604], [5.391, 9.485, 8.955], [11.416, 4.324, 0.237], [6.19, 2.664, 5.329]], "Te": [[0.1, 5.465, 2.07], [10.692, 2.536, 11.074], [2.011, 8.887, 1.7], [3.718, 4.465, 7.203], [3.084, 0.286, 5.702], [12.404, 7.624, 7.073], [0.464, 13.298, 0.109], [11.4, 14.073, 4.852], [13.676, 5.216, 7.85], [13.53, 1.615, 13.241], [13.998, 8.257, 4.806], [14.074, 9.565, 12.512], [5.982, 7.718, 5.756], [9.81, 8.714, 4.339], [9.151, 12.472, 11.682], [10.688, 13.957, 1.119], [2.665, 6.72, 13.023], [8.718, 2.204, 2.61], [2.741, 10.935, 11.619], [6.742, 12.947, 4.391], [9.492, 3.031, 7.152], [0.847, 2.318, 9.436], [12.791, 12.798, 10.369], [11.889, 8.102, 0.536], [11.788, 10.91, 6.774], [0.032, 2.507, 5.41], [8.101, 5.101, 12.738], [5.706, 9.368, 13.589]]}}, "run_times": ["melt and quench on a learned NEP in LAMMPS, and an anneal on PET-MAD-S 1.6, 6 runs (97 to 103 atoms): 1,090 to 1,198 s each on 4 vCPUs (AMD EPYC).", "r²SCAN+rVV10 relaxation in VASP, 6 runs (97 to 103 atoms): 465 to 2,453 s each on 16 vCPUs (AMD EPYC, Intel Xeon).", "r²SCAN response to a field in VASP, 3 runs (97 to 103 atoms): 1,507 to 3,159 s each on 16 vCPUs (AMD EPYC, Intel Xeon).", "r²SCAN+rVV10 force constants in VASP, 3 runs (97 to 103 atoms): 477 to 722 s each on 16 vCPUs (AMD EPYC, Intel Xeon).", "r²SCAN+rVV10 elastic constants in VASP, 6 runs (97 to 103 atoms): 840 to 1,421 s each on 16 vCPUs (AMD EPYC, Intel Xeon).", "HSE06 levels in VASP, 4 runs (97 to 103 atoms): 114 to 366 s each on 16 vCPUs (AMD EPYC, Intel Xeon).", "r²SCAN optical spectrum in VASP, 4 runs (97 to 103 atoms): 500 to 706 s each on 16 vCPUs (AMD EPYC, Intel Xeon).", "r²SCAN response to a field in VASP, with no result: 121 s on 16 vCPUs (AMD EPYC)."]}